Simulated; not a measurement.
{"formula": "Au", "space_group": "Fm-3m", "property": "plasma frequency and Fermi velocity", "method": {"name": "r²SCAN", "program": "The DFT code and BoltzTraP2 26.3.1", "known_error": "In our tests on 28 metals, its plasma frequencies missed the measured ones by 13% in the median and were mostly too high, most of all in the magnets Fe and FeSn, at 1.7 and 2.6 times the measured."}, "notes": ["BoltzTraP2 interpolated the bands from 328 irreducible k-points. The sums over the Fermi surface are at 300 K, without spin–orbit coupling. The plasma frequency is Drude's, unscreened. All electrons are taken to have one mean free path λ, which isn't calculated. Correlations that make electrons heavier are left out."], "values": {"plasma_frequency_eV": 9.15, "rms_fermi_velocity_1e5_m_per_s": 14.5, "resistivity_times_mean_free_path_1e-16_ohm_m2": 8.51}, "measured": ["The measured plasma energy is 9.03 eV, by Drude fit to optical constants (assessed by Ordal et al., Applied Optics, 1985).", "Measured: plasma energy 9.02 eV (Drude fit to measurements, epsilon infinity taken as 1).", "Measured: plasma energy 8.6 eV (Drude fit to optical data)."], "structure": {"cell": {"a": 4.124}, "sites": [["Au", "4a", 0, 0, 0]], "relaxed_in": "r²SCAN", "starting_structure": "a measured one from the Crystallography Open Database"}, "ground_state": {"method": "r²SCAN", "program": "dft", "energy_above_hull_meV_per_atom": 0, "magnetic_order": "none"}, "run_times": {"this_property": ["r²SCAN single point with band energies, 3 runs (1 atom, 14×14×14 k-mesh): from 1 s (bands at 145 k-points) to 2 s (bands at 320 k-points) on 4 vCPUs (AMD EPYC), summing to 5 s.", "BoltzTraP2, band interpolation and Boltzmann transport, 2 runs (1 atom, 1 band): 4 s (145 irreducible k-points) and 4 s (328 irreducible k-points) on 4 vCPUs (Intel Xeon).", "Together these used 52 vCPU-seconds."]}}